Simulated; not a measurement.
{"formula": "SrP2O6", "space_group": "P2_1/c", "property": "infrared spectrum", "method": {"name": "r²SCAN, from the harmonic vibrations at Γ and the Born charges", "program": "dft", "known_error": "In our tests of r²SCAN on 200 measured infrared and Raman lines of 41 crystals, half of the frequencies were within 1.6% and nine in ten within 7%, soft ones worst, but no intensity was compared with a measurement."}, "notes": ["By symmetry, the optical modes are 27Ag + 27Bg, seen in Raman spectra alone; and 26Au + 25Bu, seen in infrared spectra alone.", "Only a few kinds of bond are examined in naming a mode's motion, so it may also stretch others.", "The lines are at their harmonic, transverse frequencies. Stability away from Γ wasn't calculated. Intensities are areas, averaged over directions and for a mole of the formula as it's written. A relative one has the largest as 100, and is null where symmetry forbids the line. Brackets give the direction of the field that is absorbed. Only the main shares of the kinetic energy are given.", "The remaining notes are on the crystal's structure and ground state.", "The gap in r²SCAN is typically 20 to 30% too narrow, by our tests."], "caution": "The crystal's structure or ground state is in some doubt; see the notes after the results.", "structure": {"cell": {"a": 4.505, "b": 10.923, "c": 10.41, "beta": 91.67}, "sites": [["Sr", "4e", 0.0294, 0.1926, 0.0138], ["P", "4e", 0.0698, 0.5125, 0.7834], ["P", "4e", 0.4358, 0.6519, 0.2071], ["O", "4e", 0.0175, 0.121, 0.6431], ["O", "4e", 0.0411, 0.5141, 0.6398], ["O", "4e", 0.1012, 0.6109, 0.1693], ["O", "4e", 0.395, 0.0279, 0.3306], ["O", "4e", 0.4695, 0.6732, 0.348], ["O", "4e", 0.4985, 0.2485, 0.8858]], "relaxed_in": "r²SCAN", "starting_structure": "a calculated one from the Materials Project"}, "values": {"infrared_active_lines": 51, "strongest_line_cm-1": 863, "its_intensity_km_per_mol": 1058, "total_intensity_km_per_mol": 5578, "highest_polar_longitudinal_frequency_cm-1": 1355, "lines": [{"frequency_cm-1": 48, "symmetry": "Ag", "relative_intensity": null, "raman_active": true, "kinetic_energy": "Sr 46%, O 32%, P 22%"}, {"frequency_cm-1": 63, "symmetry": "Bg", "relative_intensity": null, "raman_active": true, "kinetic_energy": "O 57%, P 39%"}, {"frequency_cm-1": 70, "symmetry": "Ag", "relative_intensity": null, "raman_active": true, "kinetic_energy": "O 56%, P 26%, Sr 18%"}, {"frequency_cm-1": 73, "symmetry": "Bu (⊥ b)", "relative_intensity": 0, "raman_active": false, "kinetic_energy": "O 67%, P 23%"}, {"frequency_cm-1": 75, "symmetry": "Bg", "relative_intensity": null, "raman_active": true, "kinetic_energy": "O 51%, Sr 30%, P 19%"}, {"frequency_cm-1": 78, "symmetry": "Au (∥ b)", "relative_intensity": 0, "raman_active": false, "kinetic_energy": "Sr 66%, O 24%"}, {"frequency_cm-1": 78, "symmetry": "Ag", "relative_intensity": null, "raman_active": true, "kinetic_energy": "O 44%, Sr 33%, P 23%"}, {"frequency_cm-1": 82, "symmetry": "Bg", "relative_intensity": null, "raman_active": true, "kinetic_energy": "Sr 62%, O 21%, P 17%"}, {"frequency_cm-1": 88, "symmetry": "Au (∥ b)", "relative_intensity": 0, "raman_active": false, "kinetic_energy": "O 53%, P 37%"}, {"frequency_cm-1": 90, "symmetry": "Au (∥ b)", "relative_intensity": 0, "raman_active": false, "kinetic_energy": "O 52%, Sr 32%, P 17%"}, {"frequency_cm-1": 90, "symmetry": "Bg", "relative_intensity": null, "raman_active": true, "kinetic_energy": "Sr 57%, O 36%"}, {"frequency_cm-1": 97, "symmetry": "Ag", "relative_intensity": null, "raman_active": true, "kinetic_energy": "Sr 43%, O 41%, P 17%"}, {"frequency_cm-1": 105, "symmetry": "Bu (⊥ b)", "relative_intensity": 7, "raman_active": false, "kinetic_energy": "Sr 62%, O 23%"}, {"frequency_cm-1": 112, "symmetry": "Ag", "relative_intensity": null, "raman_active": true, "kinetic_energy": "Sr 50%, O 32%, P 18%"}, {"frequency_cm-1": 117, "symmetry": "Bu (⊥ b)", "relative_intensity": 2, "raman_active": false, "kinetic_energy": "Sr 82%"}, {"frequency_cm-1": 133, "symmetry": "Au (∥ b)", "relative_intensity": 1, "raman_active": false, "kinetic_energy": "O 58%, Sr 27%, P 15%"}, {"frequency_cm-1": 134, "symmetry": "Ag", "relative_intensity": null, "raman_active": true, "kinetic_energy": "O 55%, Sr 30%, P 16%"}, {"frequency_cm-1": 144, "symmetry": "Bg", "relative_intensity": null, "raman_active": true, "kinetic_energy": "O 64%, Sr 25%"}, {"frequency_cm-1": 144, "symmetry": "Bu (⊥ b)", "relative_intensity": 0, "raman_active": false, "kinetic_energy": "O 72%, P 27%"}, {"frequency_cm-1": 148, "symmetry": "Au (∥ b)", "relative_intensity": 0, "raman_active": false, "kinetic_energy": "O 64%, Sr 23%"}, {"frequency_cm-1": 153, "symmetry": "Ag", "relative_intensity": null, "raman_active": true, "kinetic_energy": "O 62%, Sr 29%"}, {"frequency_cm-1": 155, "symmetry": "Bg", "relative_intensity": null, "raman_active": true, "kinetic_energy": "O 51%, P 27%, Sr 22%"}, {"frequency_cm-1": 160, "symmetry": "Bu (⊥ b)", "relative_intensity": 9, "raman_active": false, "kinetic_energy": "O 49%, Sr 41%"}, {"frequency_cm-1": 166, "symmetry": "Au (∥ b)", "relative_intensity": 6, "raman_active": false, "kinetic_energy": "O 48%, Sr 41%"}, {"frequency_cm-1": 167, "symmetry": "Bg", "relative_intensity": null, "raman_active": true, "kinetic_energy": "O 61%, Sr 32%"}, {"frequency_cm-1": 168, "symmetry": "Bu (⊥ b)", "relative_intensity": 5, "raman_active": false, "kinetic_energy": "O 86%"}, {"frequency_cm-1": 171, "symmetry": "Bg", "relative_intensity": null, "raman_active": true, "kinetic_energy": "O 83%"}, {"frequency_cm-1": 179, "symmetry": "Bg", "relative_intensity": null, "raman_active": true, "kinetic_energy": "O 55%, Sr 37%"}, {"frequency_cm-1": 180, "symmetry": "Bu (⊥ b)", "relative_intensity": 2, "raman_active": false, "kinetic_energy": "O 76%, Sr 20%"}, {"frequency_cm-1": 180, "symmetry": "Ag", "relative_intensity": null, "raman_active": true, "kinetic_energy": "O 75%, Sr 23%"}, {"frequency_cm-1": 186, "symmetry": "Au (∥ b)", "relative_intensity": 0, "raman_active": false, "kinetic_energy": "O 91%"}, {"frequency_cm-1": 187, "symmetry": "Ag", "relative_intensity": null, "raman_active": true, "kinetic_energy": "O 72%, Sr 22%"}, {"frequency_cm-1": 187, "symmetry": "Au (∥ b)", "relative_intensity": 0, "raman_active": false, "kinetic_energy": "O 52%, Sr 44%"}, {"frequency_cm-1": 234, "symmetry": "Ag", "relative_intensity": null, "raman_active": true, "kinetic_energy": "O 90%"}, {"frequency_cm-1": 237, "symmetry": "Au (∥ b)", "relative_intensity": 3, "raman_active": false, "kinetic_energy": "O 80%"}, {"frequency_cm-1": 241, "symmetry": "Bu (⊥ b)", "relative_intensity": 1, "raman_active": false, "kinetic_energy": "O 87%"}, {"frequency_cm-1": 245, "symmetry": "Bg", "relative_intensity": null, "raman_active": true, "kinetic_energy": "O 75%, Sr 16%"}, {"frequency_cm-1": 281, "symmetry": "Ag", "relative_intensity": null, "raman_active": true, "kinetic_energy": "O 89%"}, {"frequency_cm-1": 284, "symmetry": "Au (∥ b)", "relative_intensity": 0, "raman_active": false, "kinetic_energy": "O 88%"}, {"frequency_cm-1": 289, "symmetry": "Ag", "relative_intensity": null, "raman_active": true, "kinetic_energy": "O 94%"}, {"frequency_cm-1": 291, "symmetry": "Au (∥ b)", "relative_intensity": 0, "raman_active": false, "kinetic_energy": "O 92%"}, {"frequency_cm-1": 294, "symmetry": "Bg", "relative_intensity": null, "raman_active": true, "kinetic_energy": "O 89%"}, {"frequency_cm-1": 294, "symmetry": "Bu (⊥ b)", "relative_intensity": 1, "raman_active": false, "kinetic_energy": "O 88%"}, {"frequency_cm-1": 298, "symmetry": "Bg", "relative_intensity": null, "raman_active": true, "kinetic_energy": "O 95%"}, {"frequency_cm-1": 299, "symmetry": "Bu (⊥ b)", "relative_intensity": 1, "raman_active": false, "kinetic_energy": "O 96%"}, {"frequency_cm-1": 379, "symmetry": "Bu (⊥ b)", "relative_intensity": 7, "raman_active": false, "kinetic_energy": "O 84%, P 16%"}, {"frequency_cm-1": 385, "symmetry": "Bg", "relative_intensity": null, "raman_active": true, "kinetic_energy": "O 83%, P 17%"}, {"frequency_cm-1": 385, "symmetry": "Ag", "relative_intensity": null, "raman_active": true, "kinetic_energy": "O 85%"}, {"frequency_cm-1": 388, "symmetry": "Au (∥ b)", "relative_intensity": 1, "raman_active": false, "kinetic_energy": "O 84%, P 15%"}, {"frequency_cm-1": 399, "symmetry": "Bg", "relative_intensity": null, "raman_active": true, "kinetic_energy": "O 81%, P 18%"}, {"frequency_cm-1": 401, "symmetry": "Bu (⊥ b)", "relative_intensity": 3, "raman_active": false, "kinetic_energy": "O 82%, P 17%"}, {"frequency_cm-1": 402, "symmetry": "Au (∥ b)", "relative_intensity": 2, "raman_active": false, "kinetic_energy": "O 83%, P 17%"}, {"frequency_cm-1": 402, "symmetry": "Ag", "relative_intensity": null, "raman_active": true, "kinetic_energy": "O 83%, P 17%"}, {"frequency_cm-1": 432, "symmetry": "Au (∥ b)", "relative_intensity": 1, "raman_active": false, "kinetic_energy": "O 75%, P 25%"}, {"frequency_cm-1": 434, "symmetry": "Bu (⊥ b)", "relative_intensity": 0, "raman_active": false, "kinetic_energy": "O 80%, P 20%"}, {"frequency_cm-1": 435, "symmetry": "Ag", "relative_intensity": null, "raman_active": true, "kinetic_energy": "O 75%, P 24%"}, {"frequency_cm-1": 436, "symmetry": "Bg", "relative_intensity": null, "raman_active": true, "kinetic_energy": "O 80%, P 20%"}, {"frequency_cm-1": 481, "symmetry": "Ag", "relative_intensity": null, "raman_active": true, "kinetic_energy": "O 83%, P 17%"}, {"frequency_cm-1": 482, "symmetry": "Au (∥ b)", "relative_intensity": 12, "raman_active": false, "kinetic_energy": "O 83%, P 17%"}, {"frequency_cm-1": 491, "symmetry": "Bu (⊥ b)", "relative_intensity": 63, "raman_active": false, "kinetic_energy": "O 58%, P 42%"}, {"frequency_cm-1": 495, "symmetry": "Bg", "relative_intensity": null, "raman_active": true, "kinetic_energy": "O 62%, P 38%"}, {"frequency_cm-1": 500, "symmetry": "Au (∥ b)", "relative_intensity": 0, "raman_active": false, "kinetic_energy": "O 62%, P 38%"}, {"frequency_cm-1": 500, "symmetry": "Bg", "relative_intensity": null, "raman_active": true, "kinetic_energy": "O 84%, P 16%"}, {"frequency_cm-1": 500, "symmetry": "Bu (⊥ b)", "relative_intensity": 0, "raman_active": false, "kinetic_energy": "O 86%"}, {"frequency_cm-1": 501, "symmetry": "Ag", "relative_intensity": null, "raman_active": true, "kinetic_energy": "O 61%, P 38%"}, {"frequency_cm-1": 558, "symmetry": "Bg", "relative_intensity": null, "raman_active": true, "kinetic_energy": "O 68%, P 32%"}, {"frequency_cm-1": 560, "symmetry": "Bu (⊥ b)", "relative_intensity": 0, "raman_active": false, "kinetic_energy": "O 69%, P 31%"}, {"frequency_cm-1": 563, "symmetry": "Ag", "relative_intensity": null, "raman_active": true, "kinetic_energy": "O 66%, P 34%"}, {"frequency_cm-1": 565, "symmetry": "Au (∥ b)", "relative_intensity": 1, "raman_active": false, "kinetic_energy": "O 67%, P 33%"}, {"frequency_cm-1": 600, "symmetry": "Ag", "relative_intensity": null, "raman_active": true, "kinetic_energy": "O 65%, P 35%"}, {"frequency_cm-1": 600, "symmetry": "Au (∥ b)", "relative_intensity": 8, "raman_active": false, "kinetic_energy": "O 65%, P 35%"}, {"frequency_cm-1": 609, "symmetry": "Bg", "relative_intensity": null, "raman_active": true, "kinetic_energy": "O 62%, P 38%"}, {"frequency_cm-1": 611, "symmetry": "Bu (⊥ b)", "relative_intensity": 1, "raman_active": false, "kinetic_energy": "O 62%, P 38%"}, {"frequency_cm-1": 690, "symmetry": "Bu (⊥ b)", "relative_intensity": 12, "raman_active": false, "kinetic_energy": "O 71%, P 29%"}, {"frequency_cm-1": 693, "symmetry": "Au (∥ b)", "relative_intensity": 0, "raman_active": false, "kinetic_energy": "O 70%, P 30%"}, {"frequency_cm-1": 695, "symmetry": "Ag", "relative_intensity": null, "raman_active": true, "kinetic_energy": "O 70%, P 30%"}, {"frequency_cm-1": 699, "symmetry": "Bg", "relative_intensity": null, "raman_active": true, "kinetic_energy": "O 73%, P 27%"}, {"frequency_cm-1": 775, "symmetry": "Au (∥ b)", "relative_intensity": 16, "raman_active": false, "kinetic_energy": "P 64%, O 36%", "motion": "stretches P–O"}, {"frequency_cm-1": 777, "symmetry": "Ag", "relative_intensity": null, "raman_active": true, "kinetic_energy": "P 64%, O 36%", "motion": "stretches P–O"}, {"frequency_cm-1": 788, "symmetry": "Bg", "relative_intensity": null, "raman_active": true, "kinetic_energy": "P 62%, O 38%", "motion": "stretches P–O"}, {"frequency_cm-1": 790, "symmetry": "Bu (⊥ b)", "relative_intensity": 0, "raman_active": false, "kinetic_energy": "P 60%, O 39%", "motion": "stretches P–O"}, {"frequency_cm-1": 863, "symmetry": "Au (∥ b)", "relative_intensity": 0, "raman_active": false, "kinetic_energy": "O 87%", "motion": "stretches P–O"}, {"frequency_cm-1": 863, "symmetry": "Bu (⊥ b)", "relative_intensity": 100, "raman_active": false, "kinetic_energy": "O 87%", "motion": "stretches P–O"}, {"frequency_cm-1": 863, "symmetry": "Ag", "relative_intensity": null, "raman_active": true, "kinetic_energy": "O 87%", "motion": "stretches P–O"}, {"frequency_cm-1": 863, "symmetry": "Bg", "relative_intensity": null, "raman_active": true, "kinetic_energy": "O 87%", "motion": "stretches P–O"}, {"frequency_cm-1": 1015, "symmetry": "Au (∥ b)", "relative_intensity": 39, "raman_active": false, "kinetic_energy": "O 90%", "motion": "stretches P–O"}, {"frequency_cm-1": 1016, "symmetry": "Ag", "relative_intensity": null, "raman_active": true, "kinetic_energy": "O 91%", "motion": "stretches P–O"}, {"frequency_cm-1": 1028, "symmetry": "Bg", "relative_intensity": null, "raman_active": true, "kinetic_energy": "O 96%", "motion": "stretches P–O"}, {"frequency_cm-1": 1031, "symmetry": "Bu (⊥ b)", "relative_intensity": 2, "raman_active": false, "kinetic_energy": "O 98%", "motion": "stretches P–O"}, {"frequency_cm-1": 1061, "symmetry": "Au (∥ b)", "relative_intensity": 48, "raman_active": false, "kinetic_energy": "O 79%, P 21%", "motion": "stretches P–O"}, {"frequency_cm-1": 1073, "symmetry": "Ag", "relative_intensity": null, "raman_active": true, "kinetic_energy": "O 78%, P 22%", "motion": "stretches P–O"}, {"frequency_cm-1": 1084, "symmetry": "Bg", "relative_intensity": null, "raman_active": true, "kinetic_energy": "O 70%, P 30%", "motion": "stretches P–O"}, {"frequency_cm-1": 1110, "symmetry": "Bu (⊥ b)", "relative_intensity": 9, "raman_active": false, "kinetic_energy": "O 66%, P 34%", "motion": "stretches P–O"}, {"frequency_cm-1": 1144, "symmetry": "Au (∥ b)", "relative_intensity": 0, "raman_active": false, "kinetic_energy": "O 69%, P 31%", "motion": "stretches P–O"}, {"frequency_cm-1": 1146, "symmetry": "Bu (⊥ b)", "relative_intensity": 23, "raman_active": false, "kinetic_energy": "O 70%, P 30%", "motion": "stretches P–O"}, {"frequency_cm-1": 1162, "symmetry": "Bg", "relative_intensity": null, "raman_active": true, "kinetic_energy": "O 69%, P 31%", "motion": "stretches P–O"}, {"frequency_cm-1": 1163, "symmetry": "Ag", "relative_intensity": null, "raman_active": true, "kinetic_energy": "O 70%, P 30%", "motion": "stretches P–O"}, {"frequency_cm-1": 1240, "symmetry": "Ag", "relative_intensity": null, "raman_active": true, "kinetic_energy": "O 54%, P 46%", "motion": "stretches P–O"}, {"frequency_cm-1": 1243, "symmetry": "Bu (⊥ b)", "relative_intensity": 54, "raman_active": false, "kinetic_energy": "O 53%, P 47%", "motion": "stretches P–O"}, {"frequency_cm-1": 1261, "symmetry": "Bg", "relative_intensity": null, "raman_active": true, "kinetic_energy": "O 56%, P 44%", "motion": "stretches P–O"}, {"frequency_cm-1": 1271, "symmetry": "Au (∥ b)", "relative_intensity": 1, "raman_active": false, "kinetic_energy": "O 55%, P 45%", "motion": "stretches P–O"}, {"frequency_cm-1": 1290, "symmetry": "Ag", "relative_intensity": null, "raman_active": true, "kinetic_energy": "O 56%, P 44%", "motion": "stretches P–O"}, {"frequency_cm-1": 1298, "symmetry": "Au (∥ b)", "relative_intensity": 34, "raman_active": false, "kinetic_energy": "O 57%, P 43%", "motion": "stretches P–O"}, {"frequency_cm-1": 1307, "symmetry": "Bu (⊥ b)", "relative_intensity": 43, "raman_active": false, "kinetic_energy": "O 57%, P 43%", "motion": "stretches P–O"}, {"frequency_cm-1": 1352, "symmetry": "Bg", "relative_intensity": null, "raman_active": true, "kinetic_energy": "O 54%, P 46%", "motion": "stretches P–O"}]}, "ground_state": {"method": "r²SCAN", "program": "dft", "energy_above_hull_meV_per_atom": 7, "magnetic_order": "none"}, "notes_on_the_results": {"notes": ["The Born charges, as means over directions and each element's atoms, are 2.59 for Sr, 3.36 for P and −1.55 for O. A line's dipole needn't follow from the mean Born charges, since their principal values run from −3.06 to −0.85 for O.", "The remaining notes are on the crystal's structure and ground state.", "The crystal lies 7 meV per atom above another structure of this formula, a measured one (COD 8104077) in space group P2_1/c too but with its atoms arranged differently."]}, "run_times": {"this_property": ["r²SCAN DFPT Γ-point phonons, permittivity and Born charges with their ground state (36 atoms, 20 k-points, further k-points of its own for the field's response): 71 s on 16 vCPUs (Intel Xeon)."]}}